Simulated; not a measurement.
{"subject": "Segregation of Ni in place of Si to the (101) twin boundary of NiSi (MnP type)", "series": ["Guests in place of Si at the (101) twin boundary of NiSi (MnP type), in which the guest changes", "Ni in place of Si at the grain boundaries of NiSi (MnP type), in which the boundary changes"], "method": "Plane-wave PAW r²SCAN, at a cutoff of 480 eV, with no spin–orbit coupling, zero-point energy or entropy. The periodic cell has 224 sites and one guest for every 1.01 nm² of the boundary, 10.1 Å from its images. Its size is fixed, and its second boundary, whose atoms are held, is 13.3 Å away. The learned potential PET-MAD proposed forms at the boundary from 50 starts. r²SCAN relaxed 10 of those forms, mostly the likeliest to be lowest. The perfect crystal, in a cell of 96 sites, was searched likewise. The boundary has more symmetry than the whole cell, so some of the forms that were relaxed may be near copies. Only the lowest of any that match is listed. A guest beside a vacancy wasn't tried, and a large one may lie lower there. Relaxations ran to 0.015 eV/Å, looser than the program's default, on 4 k-points with a Gaussian smearing of 0.25 eV. Each energy is a single point on 21 k-points, at a smearing of 0.15 eV, with a search for lower electronic states, extrapolated to no smearing. In those the program solves a few k-points and interpolates to the rest, which isn't its default, and the search's trials take a coarser mesh. The other cells' meshes are about as dense. The other methods are such single points on r²SCAN's lowest structures, scaled to their own volume of NiSi: PBEsol (360 eV, lengths × 0.9978) and RPBE (360 eV, lengths × 1.0162). Neighbours are an element's atoms up to 1.25 times as far as its nearest. A segregation energy is a form's energy less that of the guest's lowest form in the perfect crystal, so a negative one means that the boundary binds it. Whether the guest would dissolve or precipitate isn't tested.", "known_errors": "In our tests on 6 cases in conducting compounds, twice the area moved the lowest segregation energy by 0.03 eV on average (3% of the mean size, and at most 0.05 eV), and the change in the work of separation by 0.02 eV on average (2% of the mean size, and at most 0.03 eV). Harder searches on other potentials found a form over 0.05 eV lower, in the bulk or at the boundary, in 1 of 20 random cases, and on the faces in 1 of 20. The wider cells were of NiAl, RuAl and TiN, the searches were in those, ZrN and TaN, and neither had a silicide or an antisite.", "lab_check": "Too few measurements could be compared to pass or fail our segregation energies in conducting compounds. Against the only one, a loosely measured free energy in NiAl, r²SCAN bound the guest too strongly, by 438% of the measured size.", "clean_boundary": {"method": "r²SCAN", "crystal": "MnP type", "disorientation_deg": 85.01, "energy_J_m2": 0.573, "excess_volume_A": 0.15, "work_of_separation_J_m2": 3.5, "roomiest_hole_radius_A": 2.06, "roomiest_hole_radius_in_the_bulk_A": 1.93, "repeat_in_coincidence_cells": 2, "found_by": "A search of 978 trials on interatomic potentials, ranked by the learned PET-MAD, varied the grains' slide, the boundary's number of atoms and its repeat, at the crystal's composition. r²SCAN relaxed the lowest candidates, and this is the lowest of those that ended soundly, or the simplest that ties with it."}, "in_the_perfect_crystal": [{"form": "in place of Si", "r²SCAN": {"site_without_the_guest": {"neighbours": "6 Ni at a mean 2.34 Å and 4 Si at a mean 2.91 Å", "Voronoi_volume_A3": 12.3}, "guest_to_neighbours_A": {"Si": [2.38, 2.38, 2.92], "Ni": [2.41, 2.41, 2.43, 2.46, 2.54, 2.54]}, "guest_Voronoi_volume_A3": 12.7, "largest_move_of_the_host_A": 0.19, "guest_Bader_charge_e": -0.09}}], "at_the_boundary": [{"form": "in place of Si, 0.4 Å from the plane (the roomiest site)", "r²SCAN": {"site_without_the_guest": {"neighbours": "5 Ni at a mean 2.33 Å and 5 Si at a mean 2.96 Å", "Voronoi_volume_A3": 13.5}, "guest_off_that_site_A": 1.37, "guest_to_neighbours_A": {"Si": [2.32, 2.32, 2.35], "Ni": [2.34, 2.34, 2.59, 2.6, 2.62, 2.71]}, "guest_Voronoi_volume_A3": 13.2, "largest_move_of_the_host_A": 0.31, "guest_Bader_charge_e": -0.17, "segregation_energy_eV": -0.28}}, {"form": "in place of Si, 3.2 Å from the plane", "r²SCAN": {"site_without_the_guest": {"neighbours": "6 Ni at a mean 2.37 Å and 4 Si at a mean 2.83 Å", "Voronoi_volume_A3": 12.6}, "guest_to_neighbours_A": {"Si": [2.37, 2.37, 2.48], "Ni": [2.5, 2.5, 2.53, 2.54, 2.54, 2.57]}, "guest_Voronoi_volume_A3": 12.8, "largest_move_of_the_host_A": 0.28, "guest_Bader_charge_e": -0.13, "segregation_energy_eV": -0.15}}, {"form": "off its site, 1.9 Å from the plane, with one Si site left empty 1.6 Å away", "r²SCAN": {"site_without_the_guest": {"neighbours": "5 Ni at a mean 2.34 Å and 5 Si at a mean 2.83 Å", "Voronoi_volume_A3": 13.4}, "guest_off_that_site_A": 1.64, "guest_to_neighbours_A": {"Si": [2.18, 2.27, 2.38, 2.45], "Ni": [2.4, 2.45, 2.54, 2.59, 2.67, 2.71, 2.83]}, "guest_Voronoi_volume_A3": 12.0, "largest_move_of_the_host_A": 0.16, "guest_Bader_charge_e": -0.31, "segregation_energy_eV": -0.03}}, {"form": "in place of Si, 2.6 Å from the plane", "r²SCAN": {"site_without_the_guest": {"neighbours": "6 Ni at a mean 2.32 Å and 5 Si at a mean 2.94 Å", "Voronoi_volume_A3": 12.1}, "guest_to_neighbours_A": {"Si": [2.37, 2.39, 2.93], "Ni": [2.4, 2.4, 2.41, 2.45, 2.5, 2.5]}, "guest_Voronoi_volume_A3": 12.4, "largest_move_of_the_host_A": 0.23, "guest_Bader_charge_e": -0.09, "segregation_energy_eV": 0.3}}, {"form": "in place of Si, 2.6 Å from the plane", "r²SCAN": {"site_without_the_guest": {"neighbours": "6 Ni at a mean 2.32 Å and 5 Si at a mean 2.94 Å", "Voronoi_volume_A3": 12.1}, "guest_to_neighbours_A": {"Si": [2.37, 2.39], "Ni": [2.39, 2.4, 2.41, 2.44, 2.5, 2.5]}, "guest_Voronoi_volume_A3": 12.3, "largest_move_of_the_host_A": 0.24, "guest_Bader_charge_e": -0.09, "segregation_energy_eV": 0.31}}, {"form": "in place of Si, 3.3 Å from the plane (the tightest site)", "r²SCAN": {"site_without_the_guest": {"neighbours": "6 Ni at a mean 2.31 Å and 6 Si at a mean 3.03 Å", "Voronoi_volume_A3": 12.0}, "guest_to_neighbours_A": {"Ni": [2.36, 2.37, 2.37, 2.41, 2.53, 2.53], "Si": [2.37, 2.38]}, "guest_Voronoi_volume_A3": 12.4, "largest_move_of_the_host_A": 0.24, "guest_Bader_charge_e": -0.14, "segregation_energy_eV": 0.59}}], "lowest_form": {"segregation_energy_eV": {"r²SCAN": -0.28, "PBEsol": -0.11, "RPBE": -0.26}, "agreement": "The methods agree on the sign. In r²SCAN, PBEsol and RPBE the boundary binds the guest. They span 0.17 eV, or 61% of the largest."}, "cohesion": {"method": "The cell is parted at the weakest cut that was found for the clean boundary (others may be as weak) by 13 Å of vacuum, with a dipole correction, and relaxed. The change in the work of separation is the guest's energy on the faces less that in its lowest form at the boundary (Rice and Wang's measure), so a positive one strengthens it and a negative one embrittles it. This is ideal brittle parting, with no plasticity, and it matters only as far as the guest gathers there. r²SCAN relaxed 3 of the potential's forms on the faces.", "lab_check": "Too few measurements could be compared to pass or fail our changes to cohesion in conducting compounds. r²SCAN had the right sign for 0 of 2 guests that mechanical tests find to strengthen NiAl's boundaries, or for 2 of 2 with the guest left where the cut finds it. No other compound was checked.", "doubts": ["Some of these results are doubtful; see the notes after them."], "with_the_guest_in_its_lowest_form_on_or_just_under_either_face": {"form": "in place of Si, 2.8 Å beneath the outermost plane of a face that ends in Ni and Si", "r²SCAN": {"site_without_the_guest": {"neighbours": "5 Ni at a mean 2.29 Å and 4 Si at a mean 2.71 Å", "Voronoi_volume_A3": 12.4}, "guest_off_that_site_A": 1.11, "guest_to_neighbours_A": {"Si": [2.21, 2.34, 2.39, 2.58, 2.73], "Ni": [2.46, 2.49, 2.56, 2.71, 2.77]}, "guest_Voronoi_volume_A3": 12.6, "largest_move_of_the_host_A": 1.25, "guest_Bader_charge_e": -0.23, "change_in_work_function_eV": -0.12, "segregation_energy_eV": -0.84}, "change_in_work_of_separation_eV_per_guest": {"r²SCAN": -0.56, "PBEsol": -0.72, "RPBE": -0.51}}, "with_the_guest_left_where_that_cut_finds_it": {"form": "in place of Si, 1.0 Å beneath the outermost plane of a face that ends in Ni and Si, though open to the vacuum", "r²SCAN": {"site_without_the_guest": {"neighbours": "5 Ni at a mean 2.47 Å and 2 Si at a mean 2.53 Å"}, "guest_off_that_site_A": 0.5, "guest_to_neighbours_A": {"Si": [2.3, 2.32, 2.32], "Ni": [2.46, 2.47, 2.48, 2.48, 2.71]}, "largest_move_of_the_host_A": 0.85, "guest_Bader_charge_e": -0.24, "change_in_work_function_eV": -0.24, "segregation_energy_eV": -0.63}}, "notes_on_the_results": {"doubts": ["So its faces are metastable, and the value of a guest that disturbs them is unsure by up to about 1.3 eV."]}}, "structure": {"about": "The lowest form at the boundary, relaxed in r²SCAN, in Å, from the guest outwards. The boundary is normal to z.", "cell": [[6.689, 7.559, 0.0], [-6.689, 7.559, 0.0], [0.0, 0.0, 26.658]], "atoms": "Ni 0.00 0.00 0.00; Si 1.66 0.78 1.42; Si -1.66 0.78 1.42; Ni -2.24 0.02 -0.70; Ni 2.24 0.02 -0.69; Si 0.00 -2.34 -0.18; Ni 1.62 -1.52 1.33; Ni -1.62 -1.52 1.34; Ni 0.00 -1.38 -2.22; Ni 0.00 2.34 1.36; Si 1.67 0.09 -2.88; Si -1.67 0.09 -2.88; Si 0.00 -1.79 2.90; Ni 1.62 2.25 -2.10; Ni -1.62 2.25 -2.10; Si 0.00 1.29 3.43; Si -3.39 -1.89 -0.11; Si 3.39 -1.89 -0.11; Si -3.40 1.97 -0.72; Si 3.41 1.97 -0.72; Ni -1.69 -0.27 3.64; Ni 1.69 -0.27 3.64; Si 1.68 -2.97 -2.22; Si -1.68 -2.97 -2.22; Si 0.00 1.97 -3.63; Ni -1.88 -3.75 -0.05; Ni 1.88 -3.75 -0.05; Ni -1.96 3.76 -0.05; Ni 1.96 3.76 -0.05; Ni 3.40 -1.44 -2.32; Ni -3.40 -1.44 -2.32; Ni 3.37 2.34 1.50; Ni -3.37 2.34 1.51; Ni 0.00 -0.22 -4.51; Si 1.67 -3.69 2.19; Si -1.67 -3.69 2.20; Si 1.66 3.82 2.18; Si -1.66 3.82 2.18; Si 3.39 -1.78 2.81; Si -3.39 -1.78 2.81; Ni -4.81 0.00 -0.74; Ni 4.81 0.00 -0.74; Si 0.00 -2.48 -4.23; Si 0.00 4.93 -0.22; Si 3.35 1.29 3.48; Si -3.35 1.29 3.48; Ni 0.00 3.53 3.76; Si 5.04 0.76 1.43; Si -5.04 0.76 1.43; Si 3.35 2.02 -3.58; Si -3.35 2.02 -3.58; Si 1.65 4.53 -2.23; Si -1.65 4.53 -2.23; Ni 0.00 -5.17 1.43; Ni 0.00 -1.77 5.15; Ni 0.00 -4.00 3.75; Ni 5.19 -1.56 1.30; Ni -5.19 -1.56 1.30; Ni 3.32 -0.18 -4.52; Ni -3.33 -0.18 -4.52; Ni -1.67 1.94 5.07; Ni 1.67 1.94 5.07; Si 5.03 0.09 -2.99; Si -5.03 0.09 -2.99; Ni 1.51 -5.29 -2.11; Ni -1.51 -5.29 -2.11; Ni 1.67 3.51 -4.43; Ni -1.67 3.51 -4.43; Si 3.35 -2.48 -4.29; Si -3.36 -2.48 -4.29; Si -1.68 -0.26 5.90; Si 1.68 -0.27 5.91; Ni 3.34 3.58 3.75; Ni -3.34 3.58 3.74; Ni 5.02 -0.28 3.64; Ni -5.02 -0.28 3.64; Ni -1.68 -4.04 -4.43; Ni 1.68 -4.04 -4.43; Ni 0.00 2.01 -5.90; Si 0.00 -6.23 -0.58; Si -1.66 0.43 -6.06; Si 1.66 0.42 -6.07; Ni -1.67 -1.84 -5.86; Ni 1.67 -1.84 -5.86; Ni 3.35 -1.77 5.12; Ni -3.35 -1.77 5.12; Si 0.00 5.72 2.94; Si -1.68 -3.35 5.28; Si 1.67 -3.36 5.30; Ni 0.00 6.15 -2.18; Si 0.00 5.08 -4.24; Si 0.00 -5.57 -3.74; Si 0.00 1.66 6.64; Si -1.67 4.20 5.29; Si 1.67 4.20 5.31; Ni 3.33 2.01 -5.90; Ni -3.34 2.01 -5.90; Si 0.00 -6.26 3.45; Ni -0.01 -0.54 7.48; Si 3.34 1.66 6.64; Si -3.35 1.66 6.64; Si 0.00 -2.12 -7.43; Si -1.67 3.52 -6.69; Si 1.67 3.52 -6.69; Ni -1.67 -5.61 5.07; Ni 1.67 -5.62 5.07; Si 5.01 -0.26 5.91; Si -5.01 -0.26 5.91; Ni 0.00 5.79 5.17; Si 0.00 -2.81 7.25; Si 5.00 0.43 -6.07; Si -5.01 0.43 -6.08; Ni 5.02 -1.83 -5.86; Ni -5.03 -1.83 -5.87; Si -1.68 -4.04 -6.70; Si 1.68 -4.04 -6.70; Si 0.00 0.98 -8.02; Ni 0.00 -5.54 -5.96; Ni -3.34 -0.54 7.48; Ni 3.35 -0.54 7.48; Ni -1.67 3.17 7.40; Ni 1.67 3.17 7.44; Ni -1.67 -0.61 -8.17; Ni 1.67 -0.60 -8.21; Si 3.34 -2.11 -7.43; Si -3.35 -2.11 -7.42; Si 3.34 -2.80 7.24; Si -3.34 -2.80 7.24; Ni 0.00 7.33 -4.54; Si 0.00 4.75 7.26; Si 3.34 0.98 -8.02; Si -3.34 0.98 -8.02; Ni -1.67 -4.39 7.39; Ni 1.68 -4.39 7.43; Si 0.00 -5.89 6.64; Ni -0.01 3.24 -8.27; Ni 0.00 1.67 8.91; Si 1.67 0.10 9.05; Si 0.00 5.44 -7.43; Ni -1.67 -2.15 8.80; Ni 1.67 -2.18 8.80; Si -1.67 0.11 9.11; Ni 0.00 -4.32 -8.27; Ni -3.33 3.24 -8.26; Ni 3.34 3.24 -8.26; Ni 5.01 -0.60 -8.18; Ni -5.01 -0.60 -8.22; Ni 3.34 1.67 8.91; Ni -3.35 1.67 8.91; Ni 1.67 1.60 -9.58; Ni -1.67 1.63 -9.59; Ni 0.00 -2.11 -9.69; Ni -0.01 7.02 7.48; Si -1.67 3.21 9.62; Si -5.02 0.11 9.05; Si 1.67 3.17 9.74; Si 5.01 0.11 9.11; Si 0.00 -6.59 -8.05; Ni 1.67 5.38 8.80; Ni -1.68 5.41 8.80; Ni 3.34 -2.11 -9.70; Ni -3.35 -2.11 -9.70; Si -1.67 -0.57 -10.40; Si 1.67 -3.67 -9.84; Si 0.00 -2.45 10.35; Si 1.67 -0.61 -10.52; Ni 0.00 -5.89 8.91; Si -1.68 -3.67 -9.89; Si -1.67 -4.35 9.62; Si 1.67 3.89 -9.84; Si -1.67 3.89 -9.89; Si 1.67 -4.39 9.74; Ni -5.01 1.60 -9.58; Ni 5.01 1.63 -9.59; Ni 0.00 5.45 -9.70; Si -0.01 0.62 11.12; Si 3.34 -2.45 10.35; Si -3.35 -2.45 10.35; Ni 1.67 -0.94 11.03; Si 0.00 1.33 -11.14; Ni -1.67 -0.98 11.16; Si 0.00 5.11 10.35; Si 5.01 -0.57 -10.41; Ni -0.13 2.94 11.24; Si -3.34 0.63 11.11; Si 3.35 0.63 11.11; Si -5.02 -0.61 -10.53; Si 3.34 1.33 -11.14; Si -3.35 1.33 -11.14; Ni -0.13 -0.84 -12.02; Ni -3.22 2.94 11.24; Ni 3.47 2.94 11.24; Ni -0.13 -4.62 11.24; Ni -5.02 -0.94 11.03; Ni 1.67 2.84 -11.81; Ni 5.02 -0.98 11.16; Si -0.01 -3.16 -11.90; Ni -1.67 2.80 -11.94; Ni -3.22 -0.84 -12.02; Ni 3.47 -0.84 -12.02; Si -0.01 4.40 -11.90; Si -3.34 -3.15 -11.90; Si 3.35 -3.15 -11.90; Si 0.00 -6.23 -11.14; Ni 0.26 -2.37 12.59; Ni 1.67 -4.72 -11.81; Ni -1.67 -4.76 -11.94; Si -0.01 -6.93 11.12; Si 1.67 3.27 12.64; Ni 3.08 -2.37 12.59; Si -1.67 0.15 13.15; Ni -3.61 -2.37 12.59; Si -1.67 -3.63 12.73; Si 1.67 -0.51 13.24; Ni 0.26 1.41 13.28; Si -1.67 3.93 12.73; Si 1.67 -4.29 12.64; Ni 0.26 5.19 12.59; Ni 3.08 1.41 13.28; Ni -0.13 6.72 -12.02; Ni -3.61 1.41 13.28; Si 5.02 0.15 13.15; Si -5.02 -0.51 13.24; Ni 0.26 -6.15 13.28"}, "run_times": ["relaxations with the learned potential PET-MAD, which propose the guest's sites, 3 runs (96 to 224 atoms): 84 to 564 s each on 16 vCPUs (AMD EPYC).", "r²SCAN relaxation, 2 runs (96 atoms): 98 to 397 s each on 8 vCPUs (AMD EPYC).", "r²SCAN single point, with a search for lower electronic states, in the DFT code (96 atoms): 336 s on 8 vCPUs (AMD EPYC).", "r²SCAN single point, with a search for lower electronic states, in the DFT code, 8 runs (96 to 224 atoms): 22 to 81 s each on one H200.", "PBEsol stresses of the perfect crystal, for its lattice, in the DFT code (8 atoms): 54 s on 16 vCPUs (AMD EPYC).", "PBEsol single point, with a search for lower electronic states, in the DFT code, 2 runs (96 atoms): 165 to 233 s each on 8 vCPUs (AMD EPYC).", "RPBE stresses of the perfect crystal, for its lattice, in the DFT code (8 atoms): 49 s on 16 vCPUs (AMD EPYC).", "RPBE single point, with a search for lower electronic states, in the DFT code, 2 runs (96 atoms): 156 to 224 s each on 8 vCPUs (AMD EPYC).", "r²SCAN relaxation, 10 runs (224 atoms): 14 to 47 s each on one H200.", "r²SCAN relaxation, 7 runs (224 atoms): 20 to 43 s each on one H100.", "r²SCAN relaxation, 2 runs (224 atoms): 377 to 858 s each on 16 vCPUs (AMD EPYC).", "r²SCAN single point, with a search for lower electronic states, in the DFT code, 4 runs (224 atoms): 44 to 63 s each on one H100.", "PBEsol single point, with a search for lower electronic states, in the DFT code, 3 runs (224 atoms): 25 to 47 s each on one H200.", "PBEsol single point, with a search for lower electronic states, in the DFT code, 2 runs (224 atoms): 30 to 38 s each on one H100.", "RPBE single point, with a search for lower electronic states, in the DFT code, 4 runs (224 atoms): 29 to 42 s each on one H200.", "RPBE single point, with a search for lower electronic states, in the DFT code (224 atoms): 43 s on one H100."]}